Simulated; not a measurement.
{"material": "Pa-3 PdSb₂(111) on I4/mcm Zr₂Ni(110)", "family": "joints between two conductors", "design": {"substrate": "Zr2Ni", "film": "PdSb2", "fit": 1}, "method": "One abrupt interface between two stoichiometric slabs in vacuum, at 0 K, with the film strained to the substrate. Indices are on the axes of each space group's standard setting. Each crystal was relaxed beforehand in r²SCAN+rVV10 in VASP. The learned potential PET-MAD ranked its faces and endings, and with D3 chose the arrangement, and but for magnetic metals and some other magnets set the film's thinning and inner displacements and each slab's far face, which DFT holds as they are. r²SCAN+rVV10 in our DFT code (PAW, 480 eV, dipole correction) relaxed up to 6 Å on each side of the interface, and the same atoms of each slab alone, for up to three pairs of endings. The values are those of the pair with the highest work of separation less the cost of its two cuts, which is the potential's less what the bare slabs gain in DFT.", "check_against_measurements": {"summary": "The works were compared with published values for 30 pairs. The 6 pairs of solid elements, whose values rest on estimated surface energies, were 0.27 J/m² off (root mean square), but the 24 of a metal on a carbide, nitride or boride, mostly measured as liquid drops and then raised by 28% (the median by which the solid metals' calculated surface energies exceed their liquids' measured surface tensions), were 1.3 J/m² too high on average, and their differences hardly beat predicting none (1.15 against 1.26 J/m²). The work functions of 41 faces, nearly all of elements, were 0.31 eV off, and 0.11 eV too low on average. Works between other compounds, and the distance, are unchecked. About a fifth of the library was added after this comparison: most of its magnets, ordered alloys and semimetals, every crystal of over 24 atoms, and those with Pr, Nd or a noble gas.", "properties": {"work of separation": {"bar": "missed, with an error in a change of 1.18 J/m², against a bar of 0.45 and 1.44 for predicting no change", "least_change_taken_as_resolved": "1.45 J/m²"}, "contact potential": {"bar": "missed, with an error in a change of 0.41 eV, against a bar of 0.30 and 0.82 for predicting no change", "least_change_taken_as_resolved": "0.45 eV"}}}, "warnings": ["Nothing tests how far the two crystals would react in time, or whether this interface could be grown. Other faces, endings or oxygen contents can give very different values."], "caution": "Some of these results are doubtful; see the notes after them.", "substrate": {"formula": "Zr2Ni", "space_group": "I4/mcm", "lattice_lengths_A": [6.451, 6.451, 5.235], "face": "(110)", "cells_in_the_ending": 1, "outer_planes_before_relaxing": "Zr₂, Zr at 1.5 Å, Ni₂ at 2.3 Å", "on_the_relaxed_bare_face": "each element's outermost atom lies at a depth of 0.0 Å for Zr and 2.1 Å for Ni", "bare_work_function_eV": 3.5}, "film": {"formula": "PdSb2", "space_group": "Pa-3", "lattice_lengths_A": [6.495, 6.495, 6.495], "face": "(111)", "cells_in_the_ending": 1, "outer_planes_before_relaxing": "Sb, Pd₄ at 0.5 Å, Sb at 0.9 Å, Sb₃ at 1.9 Å", "on_the_relaxed_bare_face": "each element's outermost atom lies at a depth of 0.0 Å for Sb and 1.2 Å for Pd", "note": "The lattice lengths are the unstrained crystal's, and the bare levels the strained film's.", "bare_work_function_eV": 4.68}, "fit": "1 cell of PdSb₂(111) on 3 of Zr₂Ni(110), with [1-10] along [1-13], in 71.6 Å² and 102 atoms; the film is strained by −0.7% and −1.3% in the plane and +1.1% along its normal", "values": {"work_of_separation_J_per_m2": 3.34, "shortest_distance_across_A": 2.69, "contact_potential_eV": 1.19}, "standard_errors": {"work_of_separation_J_per_m2": 0.11, "contact_potential_eV": 0.06, "shortest_distance_across_A": 0.08}, "definitions": {"work_of_separation_J_per_m2": "The energy to part the interface into two relaxed slabs, with the film still strained.", "shortest_distance_across_A": "The shortest distance between an atom of the substrate and one of the film.", "contact_potential_eV": "The film's work function less the substrate's, on the bare faces that join.", "standard_errors": "Rough allowances for tied endings, a field in a slab, charge in r²SCAN's bands or a semimetal's gap on the k-mesh. They aren't statistical, and leave out the method's own error."}, "search": ["the learned potential PET-MAD, with D3's dispersion, relaxed 48 placings of 6 pairs of endings, and has a work of separation of 3.42 J/m² for this one", "Zr₂Ni ends, before relaxing and in one cell of its face, in Zr₂, Zr at 1.5 Å, Ni₂ at 2.3 Å", "PdSb₂ ends, before relaxing and in one cell of its face, in Sb, Pd₄ at 0.5 Å, Sb at 0.9 Å, Sb₃ at 1.9 Å"], "other_endings": ["in the same DFT with PdSb₂ ending in Pd₄, Sb at 0.5 Å, Sb₃ at 1.4 Å, Sb₃ at 2.3 Å, which ranks 0.21 J/m² behind: contact potential +1.10 eV and work of separation 3.25 J/m², with a bare work function of 4.60 eV for PdSb₂ and Pd–Zr nearest across (its joined cell's furthest atom, of Pd, moved 2.90 Å; less sure, for a rearranged joined cell, a rearranged bare slab and the start of a reaction or of mixing)", "in the same DFT with Zr₂Ni ending in Zr, Ni₂ at 0.8 Å, Zr at 1.6 Å, which ranks 0.22 J/m² behind: contact potential +1.06 eV and work of separation 3.12 J/m², with a bare work function of 3.62 eV for Zr₂Ni and Sb–Ni nearest across (its joined cell's furthest atom, of Pd, moved 1.92 Å; less sure, for a rearranged joined cell and a rearranged bare slab)", "another pair of endings ties with the first, in this ranking or in the potential's alone, so its values could have come first"], "bonding": "shortest distance across 2.69 Å (Pd–Zr, the film's atom first); contacts within 1.17 times their covalent radii and 0.7 Å of both atoms' shortest: Pd–Zr 14.0 per nm² at 2.69–3.43 Å, Sb–Zr 26.5 per nm² at 2.74–3.43 Å", "structure": {"cell_A": [[7.853, 4.561, 0.0], [-7.853, 4.561, 0.0], [0.0, 0.0, 40.96]], "symbols": "Zr Ni Ni Zr Zr Zr Zr Ni Ni Zr Zr Zr Zr Ni Ni Zr Zr Zr Zr Ni Ni Zr Zr Zr Zr Ni Ni Zr Zr Zr Zr Ni Ni Zr Zr Zr Zr Ni Ni Zr Zr Zr Zr Ni Ni Zr Zr Zr Zr Ni Ni Zr Zr Zr Sb Sb Sb Sb Sb Sb Sb Pd Pd Pd Pd Sb Sb Sb Sb Sb Sb Sb Sb Pd Pd Pd Pd Sb Sb Sb Sb Sb Sb Sb Sb Pd Pd Pd Pd Sb Sb Sb Sb Sb Sb Sb Sb Pd Pd Pd Pd Sb", "substrate_atoms": 54, "positions_from_the_learned_potential_A": [[2.62, 6.85, 6.8], [-6.55, 4.56, 7.44], [-3.93, 4.57, 7.44], [-0.0, 6.84, 8.28], [-5.24, 3.77, 9.7], [2.61, 5.35, 9.69], [-0.0, 6.84, 11.22], [-3.93, 4.56, 12.02], [-6.54, 4.56, 12.02], [2.62, 6.84, 12.8], [-0.0, 8.35, 14.26], [-0.02, 5.33, 14.27], [2.66, 6.85, 15.78], [-6.59, 4.64, 16.65], [-3.9, 4.61, 16.67], [0.0, 6.86, 17.11], [-5.27, 3.75, 18.65], [2.66, 5.47, 18.87], [-2.62, 6.85, 6.8], [3.92, 4.56, 7.44], [6.54, 4.57, 7.44], [2.62, 2.28, 8.28], [5.23, 3.77, 9.7], [-2.62, 5.35, 9.69], [2.62, 2.28, 11.22], [6.54, 4.56, 12.02], [3.93, 4.56, 12.02], [-2.62, 6.84, 12.8], [2.62, 3.78, 14.31], [-5.24, 5.34, 14.34], [-2.65, 6.85, 15.82], [3.94, 4.59, 16.66], [6.57, 4.61, 16.7], [2.6, 2.34, 17.36], [5.3, 3.71, 18.81], [-2.8, 5.33, 19.1], [-0.0, 2.28, 6.8], [-1.31, 4.56, 7.44], [1.3, 4.57, 7.44], [-2.62, 2.28, 8.28], [-0.01, 3.77, 9.7], [-0.01, 0.79, 9.69], [-2.62, 2.28, 11.22], [1.31, 4.56, 12.02], [-1.31, 4.56, 12.02], [0.0, 2.28, 12.8], [-2.62, 3.77, 14.32], [5.25, 5.34, 14.35], [-0.02, 2.33, 15.9], [-1.36, 4.6, 16.71], [1.31, 4.59, 16.64], [-2.59, 2.3, 17.45], [-0.04, 3.97, 18.9], [0.03, 0.94, 19.27], [7.61, 4.44, 34.16], [-2.63, 4.68, 34.16], [2.26, 4.76, 34.16], [-0.86, 2.63, 33.08], [-4.69, 2.76, 33.08], [4.95, 3.92, 33.07], [-0.19, 6.15, 32.65], [5.04, 6.15, 31.57], [-2.8, 6.09, 31.82], [1.15, 3.91, 31.81], [1.06, 8.44, 31.82], [2.41, 1.59, 31.35], [3.04, 4.99, 30.29], [7.04, 4.98, 30.29], [-2.81, 3.91, 30.3], [1.71, 7.33, 29.43], [-2.18, 7.22, 29.43], [-0.13, 3.89, 29.42], [2.42, 1.59, 28.46], [-0.2, 6.15, 27.98], [-0.2, 1.59, 27.99], [-4.12, 3.87, 27.99], [3.73, 3.87, 27.98], [5.03, 6.15, 27.51], [-2.14, 4.99, 26.56], [1.77, 5.03, 26.56], [-0.22, 8.43, 26.56], [4.37, 2.74, 25.62], [0.45, 2.7, 25.62], [-5.41, 3.88, 25.62], [5.03, 6.15, 24.69], [2.4, 1.55, 24.2], [2.42, 6.17, 24.19], [6.39, 3.92, 24.14], [-1.55, 3.84, 24.26], [-0.23, 6.14, 23.81], [0.37, 0.64, 22.63], [-3.43, 5.06, 22.83], [2.71, 3.83, 23.01], [-0.81, 3.12, 21.71], [3.04, 7.03, 21.6], [5.24, 4.35, 21.69], [0.14, 7.06, 19.86], [-2.65, 2.02, 20.09], [-1.72, 6.45, 21.5], [0.99, 5.15, 21.54], [-5.39, 4.96, 21.06], [2.52, 2.82, 20.16]], "relaxed_positions_A": [[2.62, 6.85, 6.8], [-6.55, 4.56, 7.44], [-3.93, 4.57, 7.44], [-0.0, 6.84, 8.28], [-5.24, 3.77, 9.7], [2.61, 5.35, 9.69], [-0.0, 6.84, 11.22], [-3.93, 4.56, 12.02], [-6.54, 4.56, 12.02], [2.62, 6.84, 12.8], [-0.0, 8.33, 14.27], [-0.0, 5.34, 14.28], [2.67, 6.89, 15.81], [-6.57, 4.61, 16.68], [-3.88, 4.59, 16.7], [0.01, 6.84, 17.11], [-5.27, 3.87, 18.8], [2.66, 5.41, 18.9], [-2.62, 6.85, 6.8], [3.92, 4.56, 7.44], [6.54, 4.57, 7.44], [2.62, 2.28, 8.28], [5.23, 3.77, 9.7], [-2.62, 5.35, 9.69], [2.62, 2.28, 11.22], [6.54, 4.56, 12.02], [3.93, 4.56, 12.02], [-2.62, 6.84, 12.8], [2.63, 3.78, 14.29], [-5.23, 5.34, 14.31], [-2.61, 6.83, 15.78], [3.94, 4.58, 16.66], [6.59, 4.61, 16.71], [2.63, 2.31, 17.21], [5.27, 3.72, 18.79], [-2.67, 5.33, 19.11], [-0.0, 2.28, 6.8], [-1.31, 4.56, 7.44], [1.3, 4.57, 7.44], [-2.62, 2.28, 8.28], [-0.01, 3.77, 9.7], [-0.01, 0.79, 9.69], [-2.62, 2.28, 11.22], [1.31, 4.56, 12.02], [-1.31, 4.56, 12.02], [0.0, 2.28, 12.8], [-2.61, 3.75, 14.33], [5.25, 5.35, 14.36], [-0.02, 2.31, 15.86], [-1.34, 4.57, 16.73], [1.33, 4.58, 16.65], [-2.6, 2.3, 17.46], [0.05, 3.89, 18.91], [0.02, 0.89, 19.2], [7.62, 4.43, 34.25], [-2.63, 4.67, 34.25], [2.27, 4.76, 34.25], [-0.85, 2.62, 33.18], [-4.69, 2.76, 33.17], [4.95, 3.92, 33.17], [-0.19, 6.15, 32.74], [5.05, 6.15, 31.66], [-2.79, 6.09, 31.92], [1.16, 3.91, 31.91], [1.06, 8.44, 31.91], [2.42, 1.58, 31.44], [3.04, 4.99, 30.39], [7.04, 4.98, 30.39], [-2.81, 3.91, 30.4], [1.72, 7.33, 29.53], [-2.17, 7.21, 29.53], [-0.13, 3.89, 29.52], [2.43, 1.58, 28.56], [-0.19, 6.15, 28.08], [-0.2, 1.58, 28.08], [-4.12, 3.86, 28.08], [3.73, 3.86, 28.08], [5.03, 6.15, 27.61], [-2.14, 4.99, 26.65], [1.77, 5.02, 26.65], [-0.22, 8.42, 26.66], [4.37, 2.74, 25.72], [0.45, 2.7, 25.72], [-5.4, 3.87, 25.71], [5.0, 6.13, 24.78], [2.42, 1.58, 24.28], [2.41, 6.16, 24.29], [6.34, 3.91, 24.23], [-1.56, 3.81, 24.35], [-0.27, 6.13, 23.88], [0.36, 0.63, 22.88], [-3.35, 5.14, 22.93], [2.56, 3.86, 23.01], [-0.81, 3.03, 21.75], [2.93, 6.93, 21.63], [5.06, 4.38, 21.68], [0.08, 7.01, 19.85], [-2.68, 2.06, 20.14], [-1.66, 6.64, 21.65], [0.84, 5.14, 21.56], [-5.41, 4.87, 21.37], [2.63, 2.5, 20.01]], "largest_force_eV_per_A": 0.03}, "notes_on_the_results": {"warnings": ["The joined cell has rearranged, moving an atom of Pd in PdSb₂ by 1.9 Å, and another search could end elsewhere.", "The crystals have begun to react or mix, and the values include that. These atoms have lost at least half of their shortest bonds to their own crystal, and are bonded to the other: 1 Sb of PdSb₂ (from Pd to Zr).", "Alone, the slab of PdSb₂ has rearranged, moving an atom of Sb by 2.1 Å. Its bare levels are that slab's, and the work is measured against it."]}, "run_times": ["structure search with the learned potential PET-MAD and D3 (102 atoms): 318 s on 16 vCPUs (AMD EPYC).", "r²SCAN+rVV10 relaxation of a slab in our DFT code, 7 runs (48 to 102 atoms): 44 to 311 s each on 16 vCPUs (AMD EPYC).", "r²SCAN+rVV10 single point of a slab in our DFT code, 7 runs (48 to 102 atoms): 28 to 331 s each on 16 vCPUs (AMD EPYC)."]}